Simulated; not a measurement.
{"formula": "Ga4AlSb5", "space_group": "R3m", "property": "vacancy", "of": {"defect": "Sb vacancy", "site": ["Sb", "3a", 0, 0, 0.6501], "ends_as": "Ga on Sb's site beside a vacancy of Ga", "charge": 0}, "method": {"name": "r²SCAN+rVV10 supercell, relaxed in a fixed cell", "program": "dft", "known_error": "In 25 pure metals the vacancy's energy was 0.3 eV from the measured one on average and up to 1.1 eV off, and five vacancies other than O's in compounds with a gap were 0.2 to 1.1 eV too low; no alloy or metallic compound was checked, and of magnetic compounds only two oxides, whose O vacancies were 0.3 and 0.9 eV too high."}, "notes": ["It is in a supercell of 70 atoms that repeats every 11.4 Å.", "In the compound the chemical potential of Sb is at most its element's, and wherever it is lower, the vacancy costs less by as much.", "This functional tends to spread holes that may really be localised, with a distortion and a deep level, and no starting structure was made to localise a single one.", "Only the neutral defect was calculated, though in a crystal with a gap a charged one may cost less.", "An element's sites are numbered in the order in which the structure lists them.", "The values leave out spin–orbit coupling.", "The remaining notes are on the crystal's structure and ground state.", "Without spin–orbit coupling, a narrow gap in r²SCAN+rVV10 of a compound of Sb, Te, Hg or Tl can be too wide as well as too narrow.", "With spin–orbit coupling a gap in r²SCAN+rVV10 is usually too narrow, so it needn't be nearer the real one than the gap without."], "values": {"formation_energy_with_its_atom_put_in_its_element_eV": 2.89, "the_same_with_no_atom_moved_eV": 3.97, "element_as": "rhombohedral Sb (space group R-3m)", "change_of_net_moment_muB": null}, "structure": {"cell": {"a": 4.325, "c": 52.961}, "sites": [["Ga", "3a", 0, 0, 0], ["Ga", "3a", 0, 0, 0.2004], ["Ga", "3a", 0, 0, 0.3998], ["Ga", "3a", 0, 0, 0.6002], ["Al", "3a", 0, 0, 0.8], ["Sb", "3a", 0, 0, 0.0499], ["Sb", "3a", 0, 0, 0.2503], ["Sb", "3a", 0, 0, 0.4498], ["Sb", "3a", 0, 0, 0.6501], ["Sb", "3a", 0, 0, 0.8504]], "relaxed_in": "r²SCAN+rVV10", "starting_structure": "a guess, made by putting other elements into another crystal's structure, and relaxing or resizing it with learned potentials"}, "ground_state": {"method": "r²SCAN+rVV10", "program": "dft", "energy_above_hull_meV_per_atom": 1, "magnetic_order": "none"}, "notes_on_the_results": {"notes": ["Of the sites that DFT relaxed, the cheapest is Sb4.", "Relaxing moves the nearest atoms: 4 Ga by 0.10 to 2.33 Å inwards. That counts only the distance from the site, and the whole move is up to 2.96 Å. One Ga atom moves into the empty site and leaves its own, so the defect is an antisite beside a vacancy of Ga. The distances that shorten by 0.4 Å or more, to under 3.6 Å, are 3 Ga–Ga from 4.32 to 2.46 Å.", "It has no moment in this cell, where both spins share an odd number of electrons equally, though a lone vacancy would have at least one unpaired. The crystal's gap in r²SCAN+rVV10 is 0.61 eV, and the vacancy leaves 3.0 holes in the valence band or near it. Its filled levels lie in the valence band or near it, so any electrons that it frees lie that low, which doesn't rule out a deep donor. Electrons or holes crowd the band of so small a cell, and an estimate of that, 0.32 eV, has been taken off the energy. Even so, the vacancy's energy can lie 0.5 eV from a lone one's.", "A learned potential (PET-OMat) gave DFT its first guesses. It also pushed the atoms around this vacancy to look for other minima, and the lowest that it reached in that way led DFT to a higher form. Also relaxed: Sb1 from its first guess, 0.01 eV higher (its largest move is Ga's 2.97 Å and its shortest new contact is Ga–Ga at 2.46 Å); Sb2 from a pushed guess, 0.09 eV higher (its largest move is Ga's 2.94 Å and its shortest new contact is Ga–Ga at 2.46 Å); Sb2 from its first guess, 0.50 eV higher (its largest move is Ga's 1.02 Å and its shortest new contact is Ga–Ga at 2.92 Å); Sb1 from the undistorted crystal, 0.52 eV higher; Sb2 from the undistorted crystal, 0.53 eV higher; Sb4 from a pushed guess, 0.54 eV higher; Sb5 from its first guess, 0.55 eV higher; Sb1 from a pushed guess, 0.57 eV higher; Sb5 from a pushed guess, 0.59 eV higher; Sb3, 0.69 eV higher."]}, "run_times": {"this_property": ["The learned potential PET-OMat, relaxations of a supercell with a vacancy (69 atoms, 5 defect positions): 1.7 min on 16 vCPUs (AMD EPYC).", "r²SCAN+rVV10 relaxation in a fixed cell, 16 runs (8 k-points): from 62 s (69 atoms, 5 steps) to 3.5 min (69 atoms, 16 steps) on 16 vCPUs (AMD EPYC), summing to 32 min.", "r²SCAN+rVV10 single point, 39 runs: from 14 s (10 atoms, 168 k-points) to 3.7 min (69 atoms, 8 k-points, spin-polarised) on 16 vCPUs (AMD EPYC), summing to 60 min.", "r²SCAN+rVV10 single point (10 atoms, 56 k-points): 13 s on 4 vCPUs (AMD EPYC).", "Together these used 25 vCPU-hours.", "Its runs, timed or not, include those on the perfect crystal, but not any shared ones behind its element's energy."]}}